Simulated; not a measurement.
{"formula": "KRh2As2", "space_group": "I4/mmm", "property": "electric field gradients and quadrupole couplings", "method": {"name": "r²SCAN", "program": "dft", "known_error": "In our tests on 74 crystals, 83 quadrupole couplings of various elements lay typically 10% from the measured ones, and within 25% four times in five, though small ones can be far off."}, "notes": ["The gradients are for atoms at rest. Vzz is the tensor's principal value of largest size. A coupling is the size of eQVzz/h, for the isotope's tabulated quadrupole moment Q (Stone, IAEA, INDC(NDS)-0833, 2021)."], "caution": "Some of these results are doubtful; see the notes after them.", "values": {"sites": {"K": {"Vzz_1e21_V_per_m2": -1.26, "asymmetry": 0.0, "isotope": "39K", "quadrupole_coupling_size_MHz": 1.84, "highest_NQR_line_MHz": 0.922}, "Rh": {"Vzz_1e21_V_per_m2": 2.03, "asymmetry": 0.0}, "As": {"Vzz_1e21_V_per_m2": -6.04, "asymmetry": 0.0, "Vzz_axis": "along c", "isotope": "75As", "quadrupole_coupling_size_MHz": 45.4, "highest_NQR_line_MHz": 22.7}}}, "structure": {"cell": {"a": 3.997, "c": 13.425}, "sites": [["K", "2a", 0, 0, 0], ["Rh", "4d", 0, 0.5, 0.25], ["As", "4e", 0, 0, 0.3524]], "relaxed_in": "r²SCAN", "starting_structure": "a calculated one from the Materials Project"}, "ground_state": {"method": "r²SCAN", "program": "dft", "energy_above_hull_meV_per_atom": 0, "magnetic_order": "none"}, "notes_on_the_results": {"notes": ["By Löwdin's projections, As's p orbital along the axis of Vzz holds 1.29 electrons, and the two across it 1.18 each on average. These counts move charge from anions to cations, so they compare only between sites with like neighbours, and to about 0.03 electron. In our tests an imbalance of under 0.2 electron followed the gradient poorly.", "At K and Rh, a coarser mesh of k-points may change the gradient by up to a quarter, or by 0.04 × 10²¹ V/m² where it is small."]}, "run_times": {"this_property": ["r²SCAN single point with electric field gradients, 2 runs (5 atoms): 25 s (3,888 k-points) and 32 s (1,728 k-points) on 4 vCPUs.", "r²SCAN single point (5 atoms, 800 k-points): 13 s on 4 vCPUs (AMD EPYC).", "Together these used 4.7 vCPU-minutes."]}}